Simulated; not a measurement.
{"formula": "Cs3KCu2Cl6", "space_group": "P-3m1", "property": "spin–orbit splittings at the band edges", "method": {"name": "r²SCAN with spin–orbit coupling", "program": "dft", "known_error": "In our tests on 11 semiconductors with no atom heavier than tellurium, r²SCAN's split-off energies were typically 5% under the measured ones (in Carrier and Wei, arXiv:cond-mat/0403409), while its gaps are usually too narrow, and its spin splittings have had only one test against measurement (Sakano et al., arXiv:1205.3005)."}, "notes": ["The bands, and so the gap, were made self-consistent with spin–orbit coupling, with no atom moved.", "The crystal has an inversion, which with time reversal keeps every level twofold, so no band's spins are split.", "The remaining notes are on the crystal's structure and ground state.", "r²SCAN binds monovalent Cu in halides too weakly against divalent Cu and the metal, by 0.3 to 0.5 eV for each Cu atom in our tests against measurement. So it makes the real CuCl, CuBr and CuI unstable, and halides with less Cu too stable.", "r²SCAN+rVV10 puts Cu's and Ag's filled d levels too high, so such a compound's gap is typically 1 to 2 eV too narrow, and can close."], "values": {"r²SCAN_gap_without_the_coupling_eV": 2.52, "r²SCAN_gap_with_the_coupling_eV": 2.45, "valence_top_at": "A", "conduction_bottom_at": "Γ", "valence_spin_splitting_meV": 0, "valence_spin_splitting_coefficient_α_eV_Å": 0, "conduction_spin_splitting_meV": 0, "conduction_spin_splitting_coefficient_α_eV_Å": 0}, "structure": {"cell": {"a": 7.7, "c": 8.942}, "sites": [["Cs", "1a", 0, 0, 0], ["Cs", "2d", "1/3", "2/3", 0.34], ["K", "1b", 0, 0, 0.5], ["Cu", "2d", "1/3", "2/3", 0.7291], ["Cl", "6i", 0.1691, 0.8309, 0.7159]], "relaxed_in": "r²SCAN+rVV10", "starting_structure": "a calculated one from the Alexandria database"}, "ground_state": {"method": "r²SCAN+rVV10", "program": "dft", "energy_above_hull_meV_per_atom": 112, "magnetic_order": "none"}, "notes_on_the_results": {"notes": ["Without the coupling, neither edge is a threefold level that lies clear of the other bands, so no split-off energy is given."]}, "run_times": {"this_property": ["r²SCAN single point, 2 runs (12 atoms): 15 s (18 k-points) and 19 s (5×5×5 k-mesh) on 4 vCPUs (Intel Xeon).", "r²SCAN single point with band energies (12 atoms, 18 k-points, bands at 44 k-points): 15 s on 16 vCPUs (Intel Xeon).", "r²SCAN single point with band energies (12 atoms, 18 k-points, bands at 12 k-points): 15 s on 4 vCPUs (Intel Xeon).", "r²SCAN+SOC single point with band energies (12 atoms, 18 k-points, with a search for the band edges over many further k-points): 14 s on 16 vCPUs (Intel Xeon).", "Together these used 11 vCPU-minutes."]}}